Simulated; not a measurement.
{"formula": "Ge7Si9", "space_group": "Pm", "property": "point defect", "of": {"defect": "As on Ge's site", "site": ["Ge", "1b", 0.3837, 0.5, 0.9964]}, "method": {"name": "HSE06 supercell at one k-point, with the atoms held where r²SCAN left them after a search in PBEsol, and corrected for its size", "program": "VASP 6.6.1, with our DFT code for the band gap and the permittivities, and pydefect 0.10.1 for the correction"}, "notes": ["Only the nearest neighbours are listed, so longer bonds may be left out.", "A shallow level's depth isn't the hybrid's own, since the model takes its mass and permittivity from the study in r²SCAN."], "caution": "Some of these results are doubtful; see the notes after them.", "values": {"host_band_gap_eV": 0.99, "stable_charges": [1, 0], "further_charges_may_be_stable": true, "transition_levels": [{"charges": "+1/0", "above_valence_band_eV": 0.96, "below_conduction_band_eV": 0.03, "kind": "shallow donor"}]}, "structure": {"cell": {"a": 11.069, "b": 3.915, "c": 15.656, "beta": 90}, "sites": [["Ge", "1a", 0, 0, 0], ["Ge", "1a", 0.0033, 0, 0.4967], ["Ge", "1a", 0.0076, 0, 0.2487], ["Ge", "1a", 0.1261, 0, 0.6267], ["Ge", "1a", 0.1308, 0, 0.8733], ["Ge", "1a", 0.4998, 0, 0.4986], ["Ge", "1a", 0.6266, 0, 0.6267], ["Ge", "1a", 0.6306, 0, 0.3724], ["Ge", "1b", 0.253, 0.5, 0.1226], ["Ge", "1b", 0.2568, 0.5, 0.6262], ["Ge", "1b", 0.3813, 0.5, 0.2502], ["Ge", "1b", 0.3837, 0.5, 0.9964], ["Ge", "1b", 0.7574, 0.5, 0.625], ["Ge", "1b", 0.8768, 0.5, 0.2483], ["Si", "1a", 0.1286, 0, 0.1228], ["Si", "1a", 0.1329, 0, 0.3737], ["Si", "1a", 0.5038, 0, 0.7532], ["Si", "1a", 0.5066, 0, 0.2467], ["Si", "1a", 0.5094, 0, 0.9981], ["Si", "1a", 0.6292, 0, 0.123], ["Si", "1a", 0.6314, 0, 0.8745], ["Si", "1a", 1.0005, 0, 0.7511], ["Si", "1b", 0.2536, 0.5, 0.3751], ["Si", "1b", 0.2565, 0.5, 0.8725], ["Si", "1b", 0.3753, 0.5, 0.4983], ["Si", "1b", 0.3824, 0.5, 0.7516], ["Si", "1b", 0.751, 0.5, 0.1225], ["Si", "1b", 0.7534, 0.5, 0.874], ["Si", "1b", 0.7551, 0.5, 0.3749], ["Si", "1b", 0.8739, 0.5, 0.9989], ["Si", "1b", 0.8781, 0.5, 0.4972], ["Si", "1b", 0.8799, 0.5, 0.7521]], "relaxed_in": "r²SCAN", "starting_structure": "a calculated one from the Open Quantum Materials Database"}, "ground_state": {"method": "r²SCAN", "program": "our DFT code", "energy_above_hull_meV_per_atom": 9, "magnetic_order": "none"}, "notes_on_the_results": {"notes": ["Charges from +1 to −1 were calculated, in a supercell of 96 atoms whose images lie 11.1 Å apart. There, at one mean-value k-point, away from Γ, VASP relaxed ten defect structures with PBEsol, and then, with r²SCAN, the best at each charge that the defect held. A relaxation stops, often at its first step in the second functional, once it is predicted to gain under 4 meV more in the first or 8 meV in the second, and that gain is counted. One that runs out of steps may have up to 50 meV left. The size correction (after Kumagai and Oba) uses a static permittivity of 13.1. Of three sites it is on the one that is lowest at a charge of +1, by 0.01 and 0.02 eV in PBEsol. Its other charges were started only there, and on another site its levels may differ. Of the 14 sites that Ge has, only three were calculated.", "VASP then ran HSE06 on two of the defect's structures and on the perfect cell, with the atoms held. Those are the states that were stable in r²SCAN or might become so, and the hybrid hasn't tested any other charge. The valence-band top is the perfect cell's highest level, moved by r²SCAN's step from its k-point to the true top, and the gap of 1.0 eV is HSE06's by our DFT code.", "As the Fermi level rises through the gap, the defect's charge goes from +1 to 0. (+1/0) is shallow: no deeper state of its electron was found, and a hydrogen-like model with a calculated band mass of 0.32 free-electron masses binds it by roughly 0.025 eV. No negative state was found to be stable in the gap.", "Counting from the valence-band top, the study from r²SCAN's energies, in the same gap, has (+1/0) shallow, about 0.025 eV from the conduction-band bottom by a hydrogen-like model.", "At a charge of +1, it has 3 Si at 2.43 Å and 1 Ge at 2.50 Å, where Ge had 3 Si at 2.40 Å and 1 Ge at 2.45 Å.", "At a charge of −1 the extra electrons spread widely from each of the search's usual starting structures that settled in PBEsol, whose conduction band lies too low. So three distorted starting structures were relaxed again at a k-point where that band lies 0.35 eV higher. None gave a settled structure with those electrons localised in the gap. A DX centre isn't ruled out.", "The remaining notes are on the crystal's structure and ground state.", "At its size, the gap in r²SCAN is typically 20 to 40% too narrow, by our tests, and can be under half the real one."], "on_the_method": {"known_error": "Twenty donors' levels were 0.13 eV from measured ones on average, but the eight deeper than 0.1 eV were 0.3 off and the worst 1.2."}}, "run_times": {"this_property": ["Our DFT code, r²SCAN single point (32 atoms, 12 k-points): 28 s on 4 vCPUs (Intel Xeon).", "Our DFT code, HSE06 single point with band energies (32 atoms, 18 k-points, bands at 5 k-points): 6.2 min on 32 vCPUs (Intel Xeon).", "Our DFT code, r²SCAN single point with band energies (32 atoms, 36 k-points, bands at 4 k-points): 14 s on 16 vCPUs (Intel Xeon).", "Our DFT code, r²SCAN DFPT Γ-point phonons, permittivity and Born charges with their ground state (32 atoms, 36 k-points, 144-point k-mesh for the field's response in a reduced basis): 2.4 h on 16 vCPUs (Intel Xeon).", "Our DFT code, r²SCAN DFPT permittivity and Born charges with their ground state (32 atoms, 162 k-points, 384-point k-mesh for the density and further k-points of its own for the field's response): 10 min on 32 vCPUs (Intel Xeon).", "pydefect, finite-size charge corrections, 10 runs: 2 s each on 4 vCPUs (AMD EPYC), summing to 20 s.", "Its runs, timed or not, include those on the perfect crystal, and the semilocal search for the defect's structures."]}}